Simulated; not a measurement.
{"formula": "Cs2AgCrCl6", "space_group": "P-3m1", "property": "magnetic ground state among collinear orders", "method": {"name": "r²SCAN+U+rVV10 (U = 1 eV on Cr)", "program": "dft", "known_error": "On oxides and halides with a U in our tests, it told rightly whether a magnet has a net moment or is an antiferromagnet in 158 of 184, missed measured ordered moments by 0.3 μB on average, and gave an order to 10 of 11 that really have none. Its competing phases and elements may have used any of our builds. Put on one zero, their energies agreed within 0.13 meV per atom in nine of ten, but about one magnetic run in fifty ended in another state."}, "notes": ["The moments are spins alone, and a site's is that within a sphere whose radius is about 0.4 of its atom's shortest bond.", "In our tests on five chlorides and bromides, the gap in r²SCAN with a U was up to 1.5 eV too narrow."], "caution": "Some of these results are doubtful; see the notes after them.", "values": {"magnetic_order": "antiferromagnetic", "kind_of_order_is_decided_in_this_method": true, "net_moment_μB_per_formula_unit": 0.0, "site_moments_μB": {"Cr": [2.77, -2.77]}, "list_of_orders": [{"order": "the ground state's order (spins opposed in all of the Cr–Cr pairs at 6.35 Å and 2/3 at 7.10 Å)", "energy_meV_per_magnetic_atom": -1.1}, {"order": "spins opposed in none of the Cr–Cr pairs at 6.35 Å and 2/3 at 7.10 Å", "energy_meV_per_magnetic_atom": -0.8}, {"order": "spins opposed in all of the Cr–Cr pairs at 6.35 Å and none at 7.10 Å", "energy_meV_per_magnetic_atom": -0.3}, {"order": "parallel spins", "energy_meV_per_magnetic_atom": 0}]}, "structure": {"cell": {"a": 7.096, "c": 6.349}, "sites": [["Cs", "2d", "1/3", "2/3", 0.24], ["Ag", "1a", 0, 0, 0], ["Cr", "1b", 0, 0, 0.5], ["Cl", "6i", 0.1604, 0.8396, 0.7108]], "relaxed_in": "r²SCAN+U+rVV10 (U = 1 eV on Cr)", "starting_structure": "a calculated one, made by putting other elements into a structure from the Materials Project or the Crystallography Open Database and relaxing it with the learned potential PET-OMat"}, "ground_state": {"method": "r²SCAN+U+rVV10", "program": "dft", "energy_above_hull_meV_per_atom": 15}, "notes_on_the_results": {"notes": ["By their coarse meshes of k-points, the list's energies can be several meV off.", "The crystal lies 15 meV per atom above another structure of this formula, one from our own calculations in space group R-3m.", "Spins are opposed in all of the Cr–Cr pairs at 6.35 Å and in 2/3 at 7.10 Å. The spins form alternating (011) layers, 4.4 Å apart. With its spins parallel, the net moment is 3.00 μB per formula unit, which counts the spin outside the spheres too.", "This is the lowest state found from five collinear starts. The list's distances and energies, per Cr, are from rougher runs with fewer k-points, on the structure relaxed from parallel spins. With the full k-points, and relaxed only where that promised a gain, this state lies 1.1 meV per Cr below parallel spins. Relaxing this order promised next to no gain, so its structure is the one to which the parallel start relaxed. The list leaves out the state without moments, which lies at +3266."]}}